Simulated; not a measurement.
{"material": "amorphous SiO₂/largely crystalline HfO₂ with an oxide layer of Pb", "family": "dipole layers between amorphous silica and largely crystalline hafnia", "design": {"dopant": "Pb", "codopant": null, "share": 50}, "added_cations_1e14_per_cm2": {"Pb": 7.26}, "method": "Learned potentials made this structure. NEP89 quenched the two films, and PET-MAD relaxed them, and then, with every mass set to 25 u, melted the middle of the stack at 5000 K, held it at 3200 K for 4.5 ps, cooled it to 1400 K in 9 ps and then to 100 K, and relaxed it. r²SCAN at 500 eV (PAW, Γ point, dipole correction) then relaxed it for up to 12 steps, towards 0.12 eV/Å. Atoms tagged 0 stayed where the potentials put them, and those tagged 2 moved as one body. The undoped stacks' and crystalline oxides' values were calculated beforehand in the DFT code, with the same PAW files. A threshold shift is the vacuum step of a blank, which is the same stack with a layer of HfO₂, less this stack's.", "check_against_measurements": "This method missed its check: for six elements, differences between mean shifts were 0.32 V off, where 0.25 was allowed and predicting no change gives 0.44. That supports a large change's direction, and not its size. The other quantities are unchecked. No measured shift was compared for Pb.", "limits": "There is no silicon channel, gate metal or fixed charge, and the layer was put at the interface by hand. The potentials have no explicit long-range electrostatics. PET-MAD's energies favour large dipoles more than r²SCAN's do, so it probably exaggerates differences between layers. The slab's free faces can set its gap. The melt's height is fixed by an assumed volume for each oxide, which the added thickness mostly repeats.", "note": "This is one small glass. Its step scatters from glass to glass by 0.6 to 1.2 V, depending on the layer, so only the mean of many is a prediction. A state's shares are as the DFT code divides it among the atoms, and another division would give other shares.", "zero_of_the_shifts": "The blank only adds HfO₂ to HfO₂, which should shift nothing, yet its vacuum step lies 0.26 ± 0.05 V from that of the stack with no layer, for an unknown cause. So the zero of these shifts is unsure by about that much, and those from the blank were mostly more negative than the measured ones.", "threshold_shift_of_all_cells_V": {"mean": -0.876, "standard_error": 0.071, "cells": 128, "mean_from_the_stack_with_no_layer": -0.611}, "r2SCAN": {"vacuum_step_hafnia_less_silica_eV": -1.726, "slab_gap_eV": 3.387, "highest_filled_state_shares": {"Si": 0.03, "O": 0.69, "Hf": 0.01, "Pb": 0.28}, "lowest_empty_state_shares": {"Si": 0.01, "O": 0.39, "Hf": 0.08, "Pb": 0.52}, "threshold_shift_V": -0.058, "largest_force_left_eV_per_angstrom": 0.157, "dopants": {"Pb": {"effective_coordination_number": 3.43, "oxygen_bond_angstrom": 2.331, "share_of_its_oxygens_on_Si": 0.33, "share_of_its_oxygens_on_Hf": 0.67}}, "Si_O_Si_bridges": 45, "oxygens_on_one_Si": 6, "O_O_bonds": 0}, "structure_from_the_learned_potentials": {"cell_angstrom": [10.5, 10.5, 30.0], "elements": "Si Si Si O O Si O Si O O O O O Si O Si O Si O O O Si O O Si O O O O O Si Si Si O Si Si O Si O O O O Si O Si O O O O O Si Si O O O Si Si O O O Si O O Si O O O O O O O O O O Hf O Hf Hf Hf O O Hf O O O O O O Hf Hf O Hf Hf O O Hf Hf O O Hf Hf Hf O O O Hf O Hf O Hf Hf O O O O O Hf O O Hf O O O O O O O O O O Hf O O O O O Hf O O Hf O O O Hf O Pb Pb O Pb O Pb Pb O O O Pb Pb O Pb O", "tags": "0111111110000101010111011111001000110011111001111100000000010000100101112111222211211221122121221212212121112212111211221111212112112221212222211111111111111111", "positions_angstrom": [[6.223, 4.49, 6.719], [6.325, 4.302, 9.842], [8.622, 2.52, 10.674], [1.662, 1.654, 11.654], [9.467, 5.576, 11.9], [2.645, 6.362, 12.058], [0.434, 5.319, 9.653], [10.34, 5.486, 13.276], [9.766, 6.549, 14.32], [4.187, 0.811, 6.069], [7.568, 8.087, 6.17], [6.368, 3.982, 8.247], [7.666, 4.291, 5.971], [6.639, 9.344, 11.974], [9.73, 7.758, 7.652], [3.201, 1.334, 11.864], [4.166, 2.169, 8.263], [8.327, 0.889, 13.495], [9.373, 4.705, 7.906], [8.513, 1.783, 12.097], [3.318, 0.116, 13.048], [3.483, 9.128, 12.397], [4.89, 8.663, 6.524], [10.099, 3.975, 13.854], [9.901, 6.263, 10.51], [6.094, 5.871, 10.13], [8.558, 6.564, 9.668], [6.826, 10.471, 10.862], [3.679, 10.112, 8.362], [10.27, 10.38, 7.379], [7.477, 0.166, 9.413], [9.988, 9.17, 8.393], [6.169, 7.696, 6.979], [6.127, 0.39, 8.544], [7.076, 7.13, 9.912], [4.702, 3.926, 12.254], [9.416, 6.224, 5.622], [9.2, 7.764, 6.117], [10.058, 3.092, 10.267], [3.768, 5.241, 12.069], [5.092, 9.001, 12.266], [0.092, 7.698, 10.906], [1.515, 8.274, 10.336], [8.571, 9.499, 9.07], [10.389, 3.931, 8.918], [7.186, 7.985, 11.289], [8.276, 1.546, 9.427], [7.675, 3.816, 10.566], [2.446, 6.918, 10.53], [7.587, 1.865, 14.563], [9.216, 4.729, 6.276], [3.746, 9.859, 6.742], [6.428, 7.874, 8.603], [5.076, 3.48, 6.114], [2.205, 9.547, 6.202], [0.645, 10.102, 6.046], [0.906, 2.618, 6.376], [0.977, 9.071, 9.013], [0.717, 1.18, 5.574], [5.203, 3.567, 10.746], [3.995, 2.358, 6.643], [5.842, 6.102, 6.681], [2.51, 2.918, 6.251], [4.596, 0.791, 9.025], [4.172, 0.934, 10.589], [0.59, 2.769, 7.996], [10.373, 3.712, 5.7], [2.458, 9.327, 11.125], [10.183, 8.895, 5.351], [3.383, 8.78, 15.556], [3.871, 2.596, 12.677], [7.412, 9.993, 13.255], [9.82, 4.645, 22.827], [5.632, 4.293, 13.532], [7.882, 4.788, 19.081], [1.089, 6.063, 21.016], [1.071, 0.51, 23.12], [6.32, 8.418, 24.217], [2.816, 3.172, 24.219], [6.32, 9.892, 22.828], [4.615, 1.055, 20.857], [0.989, 9.903, 19.143], [6.32, 1.92, 22.634], [9.682, 8.645, 18.879], [1.055, 8.494, 20.567], [4.568, 1.875, 24.592], [1.07, 1.88, 24.592], [4.718, 3.971, 16.929], [6.494, 2.124, 20.541], [9.82, 3.174, 24.219], [2.821, 9.895, 22.834], [9.854, 7.195, 20.476], [6.317, 3.171, 24.219], [4.727, 10.246, 17.279], [1.07, 7.128, 24.593], [9.823, 8.423, 24.221], [2.645, 7.721, 17.147], [2.82, 1.922, 22.634], [6.369, 6.148, 18.858], [4.57, 0.508, 23.119], [4.568, 5.757, 23.113], [4.632, 10.06, 19.302], [6.323, 7.169, 22.63], [4.563, 6.026, 20.85], [8.066, 1.876, 24.59], [9.9, 1.978, 20.55], [2.716, 0.739, 18.988], [2.658, 2.133, 20.447], [8.071, 7.125, 24.586], [1.069, 5.762, 23.116], [6.288, 7.391, 20.517], [1.066, 4.322, 24.646], [3.055, 7.666, 12.984], [1.047, 0.7, 20.999], [3.466, 3.607, 19.53], [4.568, 4.316, 24.64], [8.116, 9.852, 19.455], [0.889, 3.148, 20.071], [9.826, 1.924, 22.636], [2.821, 8.421, 24.219], [2.984, 8.698, 18.933], [4.597, 8.607, 20.782], [9.679, 5.798, 18.952], [8.084, 0.726, 21.03], [8.068, 4.318, 24.642], [9.794, 0.687, 18.998], [9.822, 9.895, 22.832], [8.011, 5.975, 20.96], [1.395, 5.691, 12.829], [6.319, 4.642, 22.827], [2.802, 7.283, 20.532], [1.304, 9.473, 17.159], [4.571, 7.123, 24.586], [2.819, 7.172, 22.632], [9.831, 7.174, 22.633], [6.039, 3.66, 19.383], [8.069, 5.757, 23.115], [6.389, 8.844, 18.96], [2.817, 4.644, 22.831], [8.07, 0.507, 23.119], [4.572, 9.565, 24.644], [8.068, 9.567, 24.645], [1.072, 9.57, 24.649], [4.583, 5.035, 18.665], [4.432, 6.677, 16.832], [0.977, 4.701, 18.146], [9.929, 7.968, 15.964], [7.975, 3.893, 17.308], [6.38, 2.289, 16.954], [8.319, 3.21, 20.332], [5.555, 8.568, 16.015], [3.97, 5.022, 15.154], [8.093, 8.484, 20.871], [9.804, 0.457, 13.945], [1.093, 6.672, 16.627], [0.88, 2.014, 13.734], [7.89, 4.122, 14.634], [6.532, 0.851, 19.022], [2.854, 0.377, 16.184], [2.763, 6.153, 18.765]]}, "structure_after_r2SCAN": {"cell_angstrom": [10.5, 10.5, 30.0], "elements": "Si Si Si O O Si O Si O O O O O Si O Si O Si O O O Si O O Si O O O O O Si Si Si O Si Si O Si O O O O Si O Si O O O O O Si Si O O O Si Si O O O Si O O Si O O O O O O O O O O Hf O Hf Hf Hf O O Hf O O O O O O Hf Hf O Hf Hf O O Hf Hf O O Hf Hf Hf O O O Hf O Hf O Hf Hf O O O O O Hf O O Hf O O O O O O O O O O Hf O O O O O Hf O O Hf O O O Hf O Pb Pb O Pb O Pb Pb O O O Pb Pb O Pb O", "tags": "0111111110000101010111011111001000110011111001111100000000010000100101112111222211211221122121221212212121112212111211221111212112112221212222211111111111111111", "positions_angstrom": [[6.223, 4.49, 6.719], [6.347, 4.29, 9.83], [8.636, 2.486, 10.637], [1.677, 1.585, 11.828], [9.483, 5.577, 11.93], [2.682, 6.314, 12.026], [0.442, 5.307, 9.663], [10.442, 5.221, 13.202], [9.949, 6.06, 14.488], [4.187, 0.811, 6.069], [7.568, 8.087, 6.17], [6.368, 3.982, 8.247], [7.666, 4.291, 5.971], [6.632, 9.303, 11.918], [9.73, 7.758, 7.652], [3.234, 1.3, 11.905], [4.166, 2.169, 8.263], [8.348, 0.818, 13.395], [9.373, 4.705, 7.906], [8.55, 1.648, 11.994], [3.425, 0.034, 13.041], [3.502, 9.063, 12.328], [4.89, 8.663, 6.524], [10.151, 3.663, 13.592], [9.914, 6.25, 10.529], [6.125, 5.856, 10.136], [8.583, 6.539, 9.665], [6.822, 10.453, 10.835], [3.679, 10.112, 8.362], [10.27, 10.38, 7.379], [7.482, 0.172, 9.393], [9.988, 9.17, 8.393], [6.169, 7.696, 6.979], [6.127, 0.39, 8.544], [7.101, 7.114, 9.895], [4.763, 3.904, 12.177], [9.416, 6.224, 5.622], [9.2, 7.764, 6.117], [10.067, 3.081, 10.258], [3.873, 5.259, 12.082], [5.089, 8.877, 12.117], [0.122, 7.678, 10.918], [1.532, 8.249, 10.316], [8.571, 9.499, 9.07], [10.389, 3.931, 8.918], [7.255, 7.966, 11.269], [8.273, 1.556, 9.36], [7.67, 3.775, 10.585], [2.478, 6.895, 10.498], [7.596, 1.846, 14.406], [9.216, 4.729, 6.276], [3.746, 9.859, 6.742], [6.428, 7.874, 8.603], [5.076, 3.48, 6.114], [2.205, 9.547, 6.202], [0.645, 10.102, 6.046], [0.906, 2.618, 6.376], [0.977, 9.071, 9.013], [0.717, 1.18, 5.574], [5.176, 3.545, 10.653], [3.995, 2.358, 6.643], [5.842, 6.102, 6.681], [2.51, 2.918, 6.251], [4.596, 0.791, 9.025], [4.156, 0.928, 10.589], [0.59, 2.769, 7.996], [10.373, 3.712, 5.7], [2.47, 9.32, 11.084], [10.183, 8.895, 5.351], [4.348, 8.143, 15.304], [3.939, 2.579, 12.663], [7.376, 9.94, 13.222], [10.799, 3.971, 22.592], [5.814, 4.203, 13.376], [8.824, 4.12, 18.818], [2.062, 5.372, 20.771], [2.05, -0.164, 22.884], [7.299, 7.744, 23.981], [3.795, 2.498, 23.984], [7.299, 9.218, 22.592], [5.578, 0.394, 20.639], [1.995, 9.237, 18.935], [7.298, 1.246, 22.399], [10.662, 7.929, 18.637], [2.025, 7.81, 20.342], [5.547, 1.201, 24.357], [2.049, 1.206, 24.357], [5.713, 3.281, 16.706], [7.476, 1.437, 20.312], [10.798, 2.5, 23.984], [3.8, 9.221, 22.598], [10.828, 6.502, 20.239], [7.296, 2.497, 23.983], [5.716, 9.523, 17.052], [2.049, 6.454, 24.357], [10.802, 7.749, 23.986], [3.589, 7.092, 16.883], [3.799, 1.248, 22.398], [7.314, 5.481, 18.604], [5.548, -0.166, 22.883], [5.546, 5.083, 22.877], [5.631, 9.379, 19.063], [7.302, 6.495, 22.395], [5.529, 5.35, 20.616], [9.044, 1.202, 24.355], [10.876, 1.28, 20.313], [3.711, 0.057, 18.767], [3.65, 1.443, 20.215], [9.05, 6.452, 24.35], [2.048, 5.088, 22.881], [7.26, 6.704, 20.274], [2.045, 3.648, 24.41], [2.958, 7.656, 12.95], [2.036, 0.016, 20.763], [4.411, 2.922, 19.271], [5.547, 3.643, 24.405], [9.087, 9.156, 19.24], [1.861, 2.449, 19.819], [10.805, 1.251, 22.4], [3.799, 7.747, 23.984], [3.943, 8.01, 18.702], [5.58, 7.933, 20.543], [10.637, 5.106, 18.725], [9.086, 0.049, 20.81], [9.047, 3.644, 24.406], [10.778, -0.019, 18.772], [10.801, 9.221, 22.597], [8.972, 5.288, 20.717], [1.455, 5.536, 12.726], [7.298, 3.968, 22.592], [3.771, 6.601, 20.288], [2.294, 8.879, 16.938], [5.55, 6.45, 24.35], [3.797, 6.498, 22.397], [10.809, 6.5, 22.398], [6.991, 3.018, 19.238], [9.047, 5.083, 22.879], [7.385, 8.126, 18.725], [3.795, 3.971, 22.595], [9.048, -0.167, 22.884], [5.551, 8.891, 24.408], [9.047, 8.893, 24.409], [2.051, 8.897, 24.414], [5.545, 4.346, 18.435], [5.31, 5.965, 16.543], [1.956, 4.009, 17.987], [10.821, 7.503, 15.985], [8.806, 3.38, 16.976], [7.292, 1.59, 16.682], [9.314, 2.488, 19.967], [6.513, 7.822, 15.739], [4.422, 4.228, 15.153], [9.076, 7.804, 20.653], [9.787, 0.368, 13.928], [1.992, 6.109, 16.365], [0.945, 1.81, 13.919], [8.133, 4.16, 14.746], [7.483, 0.097, 18.883], [3.863, -0.24, 15.936], [3.716, 5.477, 18.524]]}, "run_times": ["melt and quench of 2 cells with the learned potential PET-MAD, 64 runs (160 atoms): 1,930 to 5,071 s each on 4 vCPUs (AMD EPYC, Intel Xeon).", "r²SCAN relaxation, 128 runs (160 atoms): 90 to 915 s each on 16 vCPUs (AMD EPYC, Intel Xeon).", "HSE06 single point, 4 runs (160 atoms): 415 to 471 s each on 16 vCPUs (AMD EPYC)."]}